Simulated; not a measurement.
{"formula": "LuInO3", "space_group": "P6_3cm", "property": "infrared spectrum", "method": {"name": "r²SCAN, from the harmonic vibrations at Γ and the Born charges", "program": "dft", "known_error": "In our tests of r²SCAN on 200 measured infrared and Raman lines of 41 crystals, half of the frequencies were within 1.6% and nine in ten within 7%, soft ones worst, but no intensity was compared with a measurement."}, "notes": ["By symmetry, the optical modes are 15E2, seen in Raman spectra alone; 9A1 + 14E1, seen in both Raman and infrared spectra; and 5A2 + 5B1 + 10B2, seen in neither.", "Only a few kinds of bond are examined in naming a mode's motion, so it may also stretch others.", "The lines are at their harmonic, transverse frequencies. Stability away from Γ wasn't calculated. Intensities are areas, averaged over directions and for a mole of the formula as it's written. A relative one has the largest as 100, and is null where symmetry forbids the line. Brackets give the direction of the field that is absorbed. Only the main shares of the kinetic energy are given.", "The remaining notes are on the crystal's structure and ground state.", "The gap of an oxide of Zn, Cd, In or tetravalent Sn in r²SCAN is often half the real one."], "caution": "The crystal's structure or ground state is in some doubt; see the notes after the results.", "values": {"infrared_active_lines": 23, "strongest_line_cm-1": 263, "its_intensity_km_per_mol": 1448, "total_intensity_km_per_mol": 3315, "highest_polar_longitudinal_frequency_cm-1": 645, "lines": [{"frequency_cm-1": 60, "symmetry": "E2", "relative_intensity": null, "raman_active": true, "kinetic_energy": "Lu 83%"}, {"frequency_cm-1": 81, "symmetry": "E2", "relative_intensity": null, "raman_active": true, "kinetic_energy": "In 82%"}, {"frequency_cm-1": 95, "symmetry": "E1 (⊥ c)", "relative_intensity": 0, "raman_active": true, "kinetic_energy": "In 56%, Lu 39%"}, {"frequency_cm-1": 98, "symmetry": "A2", "relative_intensity": null, "raman_active": false, "kinetic_energy": "Lu 92%"}, {"frequency_cm-1": 105, "symmetry": "B2", "relative_intensity": null, "raman_active": false, "kinetic_energy": "Lu 90%"}, {"frequency_cm-1": 105, "symmetry": "B1", "relative_intensity": null, "raman_active": false, "kinetic_energy": "Lu 99%"}, {"frequency_cm-1": 119, "symmetry": "A1 (∥ c)", "relative_intensity": 0, "raman_active": true, "kinetic_energy": "Lu 98%"}, {"frequency_cm-1": 125, "symmetry": "E2", "relative_intensity": null, "raman_active": true, "kinetic_energy": "Lu 62%, In 34%"}, {"frequency_cm-1": 129, "symmetry": "E1 (⊥ c)", "relative_intensity": 0, "raman_active": true, "kinetic_energy": "Lu 62%, In 34%"}, {"frequency_cm-1": 139, "symmetry": "E1 (⊥ c)", "relative_intensity": 0, "raman_active": true, "kinetic_energy": "Lu 49%, In 45%"}, {"frequency_cm-1": 140, "symmetry": "E2", "relative_intensity": null, "raman_active": true, "kinetic_energy": "In 51%, Lu 42%"}, {"frequency_cm-1": 141, "symmetry": "B2", "relative_intensity": null, "raman_active": false, "kinetic_energy": "Lu 95%"}, {"frequency_cm-1": 154, "symmetry": "E1 (⊥ c)", "relative_intensity": 0, "raman_active": true, "kinetic_energy": "Lu 50%, In 44%"}, {"frequency_cm-1": 158, "symmetry": "E2", "relative_intensity": null, "raman_active": true, "kinetic_energy": "Lu 61%, In 35%"}, {"frequency_cm-1": 160, "symmetry": "B2", "relative_intensity": null, "raman_active": false, "kinetic_energy": "In 84%, O 16%"}, {"frequency_cm-1": 187, "symmetry": "E2", "relative_intensity": null, "raman_active": true, "kinetic_energy": "In 58%, Lu 33%"}, {"frequency_cm-1": 188, "symmetry": "B1", "relative_intensity": null, "raman_active": false, "kinetic_energy": "O 60%, In 40%", "motion": "stretches Lu–O"}, {"frequency_cm-1": 190, "symmetry": "E1 (⊥ c)", "relative_intensity": 2, "raman_active": true, "kinetic_energy": "In 53%, Lu 39%"}, {"frequency_cm-1": 199, "symmetry": "A1 (∥ c)", "relative_intensity": 8, "raman_active": true, "kinetic_energy": "Lu 38%, O 32%, In 29%"}, {"frequency_cm-1": 209, "symmetry": "A2", "relative_intensity": null, "raman_active": false, "kinetic_energy": "In 76%, O 16%"}, {"frequency_cm-1": 211, "symmetry": "A1 (∥ c)", "relative_intensity": 3, "raman_active": true, "kinetic_energy": "In 89%"}, {"frequency_cm-1": 217, "symmetry": "B2", "relative_intensity": null, "raman_active": false, "kinetic_energy": "In 80%"}, {"frequency_cm-1": 238, "symmetry": "A1 (∥ c)", "relative_intensity": 0, "raman_active": true, "kinetic_energy": "O 82%", "motion": "stretches Lu–O"}, {"frequency_cm-1": 240, "symmetry": "B1", "relative_intensity": null, "raman_active": false, "kinetic_energy": "In 57%, O 42%"}, {"frequency_cm-1": 261, "symmetry": "E2", "relative_intensity": null, "raman_active": true, "kinetic_energy": "O 91%", "motion": "stretches Lu–O"}, {"frequency_cm-1": 263, "symmetry": "E1 (⊥ c)", "relative_intensity": 100, "raman_active": true, "kinetic_energy": "O 87%", "motion": "stretches Lu–O"}, {"frequency_cm-1": 273, "symmetry": "A2", "relative_intensity": null, "raman_active": false, "kinetic_energy": "O 95%", "motion": "stretches Lu–O"}, {"frequency_cm-1": 282, "symmetry": "B2", "relative_intensity": null, "raman_active": false, "kinetic_energy": "O 92%", "motion": "stretches Lu–O"}, {"frequency_cm-1": 320, "symmetry": "E1 (⊥ c)", "relative_intensity": 0, "raman_active": true, "kinetic_energy": "O 95%", "motion": "stretches Lu–O"}, {"frequency_cm-1": 322, "symmetry": "B2", "relative_intensity": null, "raman_active": false, "kinetic_energy": "O 95%", "motion": "stretches Lu–O"}, {"frequency_cm-1": 328, "symmetry": "E2", "relative_intensity": null, "raman_active": true, "kinetic_energy": "O 96%", "motion": "stretches Lu–O"}, {"frequency_cm-1": 329, "symmetry": "A2", "relative_intensity": null, "raman_active": false, "kinetic_energy": "O 88%", "motion": "stretches Lu–O"}, {"frequency_cm-1": 335, "symmetry": "A1 (∥ c)", "relative_intensity": 32, "raman_active": true, "kinetic_energy": "O 68%, In 30%"}, {"frequency_cm-1": 363, "symmetry": "E2", "relative_intensity": null, "raman_active": true, "kinetic_energy": "O 94%", "motion": "stretches Lu–O"}, {"frequency_cm-1": 368, "symmetry": "E1 (⊥ c)", "relative_intensity": 3, "raman_active": true, "kinetic_energy": "O 98%", "motion": "stretches Lu–O"}, {"frequency_cm-1": 373, "symmetry": "B1", "relative_intensity": null, "raman_active": false, "kinetic_energy": "O 99%", "motion": "stretches Lu–O"}, {"frequency_cm-1": 382, "symmetry": "E2", "relative_intensity": null, "raman_active": true, "kinetic_energy": "O 98%", "motion": "stretches Lu–O"}, {"frequency_cm-1": 384, "symmetry": "E1 (⊥ c)", "relative_intensity": 6, "raman_active": true, "kinetic_energy": "O 98%", "motion": "stretches Lu–O"}, {"frequency_cm-1": 388, "symmetry": "A1 (∥ c)", "relative_intensity": 6, "raman_active": true, "kinetic_energy": "O 97%", "motion": "stretches Lu–O"}, {"frequency_cm-1": 426, "symmetry": "B2", "relative_intensity": null, "raman_active": false, "kinetic_energy": "O 90%", "motion": "stretches Lu–O"}, {"frequency_cm-1": 438, "symmetry": "E2", "relative_intensity": null, "raman_active": true, "kinetic_energy": "O 99%", "motion": "stretches In–O"}, {"frequency_cm-1": 440, "symmetry": "A1 (∥ c)", "relative_intensity": 9, "raman_active": true, "kinetic_energy": "O 97%", "motion": "stretches Lu–O"}, {"frequency_cm-1": 442, "symmetry": "E1 (⊥ c)", "relative_intensity": 0, "raman_active": true, "kinetic_energy": "O 99%", "motion": "stretches In–O"}, {"frequency_cm-1": 480, "symmetry": "B1", "relative_intensity": null, "raman_active": false, "kinetic_energy": "O 99%", "motion": "stretches Lu–O"}, {"frequency_cm-1": 482, "symmetry": "B2", "relative_intensity": null, "raman_active": false, "kinetic_energy": "O 99%", "motion": "stretches Lu–O"}, {"frequency_cm-1": 487, "symmetry": "A2", "relative_intensity": null, "raman_active": false, "kinetic_energy": "O 100%", "motion": "stretches Lu–O"}, {"frequency_cm-1": 500, "symmetry": "E1 (⊥ c)", "relative_intensity": 32, "raman_active": true, "kinetic_energy": "O 92%", "motion": "stretches In–O"}, {"frequency_cm-1": 504, "symmetry": "E2", "relative_intensity": null, "raman_active": true, "kinetic_energy": "O 93%", "motion": "stretches In–O"}, {"frequency_cm-1": 539, "symmetry": "E2", "relative_intensity": null, "raman_active": true, "kinetic_energy": "O 94%", "motion": "stretches In–O"}, {"frequency_cm-1": 541, "symmetry": "E1 (⊥ c)", "relative_intensity": 6, "raman_active": true, "kinetic_energy": "O 95%", "motion": "stretches In–O"}, {"frequency_cm-1": 559, "symmetry": "A1 (∥ c)", "relative_intensity": 19, "raman_active": true, "kinetic_energy": "O 97%", "motion": "stretches Lu–O and In–O"}, {"frequency_cm-1": 566, "symmetry": "E1 (⊥ c)", "relative_intensity": 0, "raman_active": true, "kinetic_energy": "O 93%", "motion": "stretches In–O"}, {"frequency_cm-1": 568, "symmetry": "E2", "relative_intensity": null, "raman_active": true, "kinetic_energy": "O 94%", "motion": "stretches In–O"}, {"frequency_cm-1": 612, "symmetry": "E2", "relative_intensity": null, "raman_active": true, "kinetic_energy": "O 100%", "motion": "stretches In–O"}, {"frequency_cm-1": 613, "symmetry": "A1 (∥ c)", "relative_intensity": 0, "raman_active": true, "kinetic_energy": "O 100%", "motion": "stretches In–O and Lu–O"}, {"frequency_cm-1": 614, "symmetry": "E1 (⊥ c)", "relative_intensity": 0, "raman_active": true, "kinetic_energy": "O 100%", "motion": "stretches In–O"}, {"frequency_cm-1": 615, "symmetry": "B2", "relative_intensity": null, "raman_active": false, "kinetic_energy": "O 96%", "motion": "stretches In–O and Lu–O"}, {"frequency_cm-1": 645, "symmetry": "B2", "relative_intensity": null, "raman_active": false, "kinetic_energy": "O 91%", "motion": "stretches In–O"}]}, "structure": {"cell": {"a": 6.202, "c": 12.189}, "sites": [["Lu", "2a", 0, 0, 0], ["Lu", "4b", "1/3", "2/3", 0.0359], ["In", "6c", 0.3333, 0, 0.2699], ["O", "2a", 0, 0, 0.3065], ["O", "4b", "1/3", "2/3", 0.2372], ["O", "6c", 0.3027, 0, 0.0972], ["O", "6c", 0.367, 0, 0.4402]], "relaxed_in": "r²SCAN", "starting_structure": "a calculated one from the Alexandria database"}, "ground_state": {"method": "r²SCAN", "program": "dft", "energy_above_hull_meV_per_atom": 33, "magnetic_order": "none"}, "notes_on_the_results": {"notes": ["The Born charges, as means over directions and each element's atoms, are 3.71 for Lu, 3.10 for In and −2.27 for O.", "The remaining notes are on the crystal's structure and ground state.", "Learned potentials relaxed some other structures of this formula and put them higher, and DFT didn't calculate them, so one may still be lower."]}, "run_times": {"this_property": ["r²SCAN DFPT Γ-point phonons, permittivity and Born charges with their ground state (30 atoms, 75 k-points, further k-points of its own for the field's response): 3.0 min on 16 vCPUs (AMD EPYC)."]}}